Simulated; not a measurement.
{"formula": "Ru4Ga3B2", "space_group": "P4/mmm", "property": "relaxed structure and formation energy", "method": {"name": "r²SCAN", "program": "dft", "known_error": "On alloys and other crystals with few anions or none in our tests, it missed measured formation enthalpies by 0.05 eV per atom and volumes by 1.5% on average. Its competing phases and elements may have used any of our builds. Put on one zero, their energies agreed within 0.13 meV per atom in nine of ten, but about one magnetic run in fifty ended in another state."}, "notes": ["A learned potential took the relaxation's first steps, and DFT finished it. No distortion of lower symmetry was looked for, except any that an order of spins or orbitals brings, so the crystal may be unstable against one.", "The hull is built from a list of measured and predicted phases of these elements, in the same method. Most of those were relaxed by a learned potential and then loosely by DFT, which in a few left the potential's cell as it was.", "In our tests the cohesive energies of 22 transition metals missed by 0.4 eV per atom on average, and a compound carries its elements' errors in proportion.", "The states at the Fermi level are averaged over about 0.1 eV.", "A label such as Ru1 counts that element's sites, in the structure's order.", "Our list of phases has no other structure of this formula, so none was compared."], "values": {"formation_energy_eV_per_atom": -0.318, "energy_above_hull_meV_per_atom": 66, "cohesive_energy_eV_per_atom": 5.44, "band_gap_eV": 0.0, "states_at_fermi_level_per_eV_per_atom": 0.26, "unenhanced_sommerfeld_coefficient_mJ_per_K2_per_mol_of_atoms": 0.61, "density_g_per_cm3": 9.88, "volume_Å3_per_atom": 11.86, "magnetic_order": "none", "dimensions_of_bonding": 3, "is_polar": false, "nearest_neighbours_Å": {"Ru–B": 2.15, "Ga–B": 2.33, "Ga–Ga": 2.54, "Ru–Ga": 2.58}, "neighbours": {"Ru1": "2 B at 2.15 Å (86° apart), 6 Ga (4 at 2.58 and 2 at 2.60 Å) and 6 Ru (2 at 2.81, 2 at 2.92 and 2 at 3.04 Å)", "Ru2": "4 B at 2.27 Å, 6 Ga (2 at 2.63 and 4 at 2.85 Å) and 6 Ru (2 at 2.81, 2 at 2.92 and 2 at 3.09 Å)", "Ga1": "4 B at 2.33 Å, 8 Ru at 2.63 Å and 2 Ga at 2.92 Å", "Ga2": "8 Ru at 2.60 Å and 6 Ga (2 at 2.92 and 4 at 3.01 Å)", "Ga3": "4 Ga (1 at 2.54, 2 at 2.92 and 1 at 3.01 Å), 8 Ru (4 at 2.58 and 4 at 2.85 Å) and 2 B at 2.66 Å", "B": "6 Ru (2 at 2.15 and 4 at 2.27 Å) and 3 Ga (1 at 2.33 and 2 at 2.66 Å)"}, "lowest_mixture_of_other_formulas": [{"formula": "Ru2GaB", "space_group": "Cmcm", "share_of_atoms": 0.444, "formation_energy_eV_per_atom": -0.357, "structure_is_from": "OQMD"}, {"formula": "RuGa2", "space_group": "Fddd", "share_of_atoms": 0.333, "formation_energy_eV_per_atom": -0.439, "structure_is_from": "the Materials Project"}, {"formula": "RuB", "space_group": "P-6m2", "share_of_atoms": 0.222, "formation_energy_eV_per_atom": -0.356, "structure_is_by_analogy": true}], "energy_above_that_mixture_meV_per_atom": 66}, "structure": {"cell": {"a": 8.553, "c": 2.918}, "sites": [["Ru", "4j", 0.3223, 0.3223, 0], ["Ru", "4l", 0.2558, 0, 0], ["Ga", "1b", 0, 0, 0.5], ["Ga", "1d", 0.5, 0.5, 0.5], ["Ga", "4o", 0.1485, 0.5, 0.5], ["B", "4k", 0.1923, 0.1923, 0.5]], "relaxed_in": "r²SCAN", "before_relaxation": {"source": "a guess, made by putting other elements into another crystal's structure, and relaxing or resizing it with learned potentials", "space_group": "P4/mmm", "cell": {"a": 8.534, "c": 2.924}, "sites": [["Ru", "4j", 0.3222, 0.3222, 0], ["Ru", "4l", 0.2532, 0, 0], ["Ga", "1b", 0, 0, 0.5], ["Ga", "1d", 0.5, 0.5, 0.5], ["Ga", "4o", 0.1475, 0.5, 0.5], ["B", "4k", 0.1931, 0.1931, 0.5]]}}, "notes_on_the_results": {"notes": ["The formation energy is relative to hcp Ru, α-Ga and α-rhombohedral B.", "The relaxed crystal is itself among the listed phases, one built by analogy with a form of Ru₄Al₃B₂.", "No lower state came from starting with parallel or opposed spins.", "Its electrons could fill whole bands, but these overlap the next by at least 1.44 eV."]}, "run_times": {"relaxation_and_ground_state": ["The learned potential PET-MAD, first guess at the structure, which DFT may not use (18 atoms): 12 s on 4 vCPUs (Intel Xeon).", "r²SCAN single point, 8 runs (18 atoms): from 9 s (144 k-points, light settings) to 24 s (384 k-points) on 4 vCPUs (Intel Xeon), summing to 2.2 min.", "r²SCAN single point, 5 runs (spin-polarised, light settings): from 11 s to 28 s (both of those: 18 atoms, 144 k-points) on 16 vCPUs (Intel Xeon), summing to 1.8 min.", "r²SCAN relaxation, 2 runs (18 atoms, 5 steps): 12 s (162 k-points) and 21 s (384 k-points) on 16 vCPUs (Intel Xeon).", "r²SCAN single point with band energies (18 atoms, 224 k-points, bands at 133 k-points): 17 s on 16 vCPUs (Intel Xeon).", "Together these used 51 vCPU-minutes."]}}